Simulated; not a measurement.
{"formula": "ZnTe", "space_group": "F-43m", "property": "relaxed structure and ground state", "method": {"name": "r²SCAN", "program": "dft", "spin_orbit_shift_from": {"band gap": "r²SCAN+SOC", "formation energy": "r²SCAN+SOC"}, "in_general": "The crystal is relaxed with density functional theory in a plane-wave PAW code, using r²SCAN, a meta-GGA functional, with spin. DFT starts from a learned potential's guess (PET-MAD or PET-OMat) where that lies near the starting structure, and from the starting structure too where the guess goes far. A few collinear magnetic orders are tried wherever a moment survives, and the relaxation keeps the starting symmetry unless such an order lowers it. All this is at 0 K, for perfectly ordered crystals, without zero-point energy, spin–orbit coupling, a Hubbard U or long-range dispersion forces."}, "values": {"volume_Å3_per_atom": 28.6, "density_g_per_cm3": 5.6, "formation_energy_eV_per_atom": -0.568, "cohesive_energy_eV_per_atom": 2.44, "band_gap_eV": 1.78, "least_direct_gap_eV": 1.78, "formation_energy_with_spin_orbit_eV_per_atom": -0.559, "band_gap_with_spin_orbit_eV": 1.51, "magnetic_order": "none"}, "structure": {"cell": {"a": 6.116}, "sites": [["Zn", "4a", 0, 0, 0], ["Te", "4c", 0.25, 0.25, 0.25]], "relaxed_in": "r²SCAN", "starting_structure": "a measured one from the Crystallography Open Database", "before_relaxation": {"space_group": "F-43m", "cell": {"a": 6.079}, "sites": [["Zn", "4a", 0, 0, 0], ["Te", "4c", 0.25, 0.25, 0.25]]}}, "measured": ["Measured at an unlisted temperature: a = 6.089 Å (Juza et al., Zeitschrift für anorganische und allgemeine Chemie 285, 61, 1956; COD 1540181). The relaxed volume is 1.3% larger.", "The calculation began from the structure of COD 1523214 (Baudour et al., Journal of Physics and Chemistry of Solids, 1989, doi:10.1016/0022-3697(89)90493-9)."], "notes_on_the_results": {"notes": ["Relaxed ZnTe: space group F-43m, 2 atoms in the primitive cell, 28.60 Å³ per atom, 5.60 g/cm³", "Neighbours: Zn has 4 Te at 2.65 Å [ZnTe₄ tetrahedron]. Te has 4 Zn at 2.65 Å.", "Formation energy: −0.568 eV per atom, from hcp Zn (space group P6_3/mmc) and trigonal Te (space group P3_121).", "Magnetism: no moments survive from a start with parallel spins.", "Band gap (r²SCAN): 1.78 eV, direct, at Γ.", "Band gap in r²SCAN, with spin–orbit coupling: 1.51 eV, against 1.78 eV without it. With it the gap is direct, or nearly so.", "In r²SCAN the coupling raises the formation energy by 0.009 eV per atom, to −0.559."]}, "run_times": {"this_calculation": ["r²SCAN single point, 3 runs (2 atoms): from 1 s (5×5×5 k-mesh) to 4 s (6×6×6 k-mesh, spin-polarised) on 4 vCPUs (Intel Xeon), summing to 7 s.", "r²SCAN relaxation (2 atoms, 6×6×6 k-mesh, 3 steps): 3 s on 4 vCPUs (Intel Xeon).", "r²SCAN single point with band energies, 2 runs (2 atoms, 6×6×6 k-mesh): 2 s (bands at 9 k-points) and 3 s (bands at 45 k-points) on 4 vCPUs (Intel Xeon).", "r²SCAN+SOC single point with band energies, 2 runs (2 atoms, 5×5×5 k-mesh): 3 s (bands at 8 k-points) and 18 s (with a search for the band edges over many further k-points) on 4 vCPUs (Intel Xeon).", "Together these used 2.4 vCPU-minutes."]}}